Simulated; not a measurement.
{"formula": "TlBe2MoF8", "space_group": "R-3", "property": "band gap", "method": {"name": "HSE06, without phonons or spin–orbit coupling", "program": "dft", "known_error": "In our one test on a magnet of a 4d or 5d metal HSE06's gap was about 2 eV wider than the measured one, and in 44 magnetic insulators of 3d metals it missed by 0.7 eV on average."}, "notes": ["The least direct gap is taken within one spin.", "Spin–orbit coupling, which is left out, may narrow this gap.", "In our tests on 202 insulators with thallium, it took 0.15 eV off the gap in the median, and up to 1.0.", "Excitations within a partly filled d shell can absorb light far below this gap.", "An atomic sphere holds only a third to three quarters of a 4d or 5d ion's spin.", "Coordinates of k are in the reciprocal axes of the conventional cell.", "The remaining notes are on the crystal's structure and ground state.", "The gap in r²SCAN+U may be too narrow, but a U on Mo or W can also open a gap in a crystal that is really a metal.", "r²SCAN+U can choose the wrong magnetic order, or give one to a crystal that really has none."], "caution": "The crystal's structure or ground state is in some doubt; see the notes after the results.", "values": {"band_gap_eV": 4.61, "gap_type": "between opposite spins", "valence_top_at": "Γ", "conduction_bottom_at": "zone-boundary point k = (0.5, 0, 0.5)", "least_direct_gap_eV": 4.96, "least_direct_gap_at": "zone-boundary point k = (0, 0, 1.5)", "band_gap_with_spin_orbit_eV": null, "sizes_of_the_largest_moments_within_atomic_spheres_μB": {"Mo": 1.78}}, "structure": {"cell": {"a": 4.872, "c": 24.49}, "sites": [["Tl", "3a", 0, 0, 0], ["Be", "6c", 0, 0, 0.2414], ["Mo", "3b", 0, 0, 0.5], ["F", "6c", 0, 0, 0.302], ["F", "18f", 0.0255, 0.3762, 0.884]], "relaxed_in": "r²SCAN+U (U = 2.7 eV on Mo)", "starting_structure": "a calculated one from the Alexandria database"}, "ground_state": {"method": "r²SCAN+U", "program": "dft", "energy_above_hull_meV_per_atom": 7, "band_gap_eV": 4.84, "band_gap_with_spin_orbit_eV": 4.63, "magnetic_order": "ferromagnetic", "kind_of_order_is_decided_in_this_method": false}, "notes_on_the_results": {"notes": ["The valence top is in the majority spin, and the conduction bottom in the other.", "HSE06 with spin–orbit coupling isn't set up here for magnets. The change that the coupling makes in r²SCAN+U would leave a gap of 4.40 eV, but what it does to this partly filled shell there needn't hold in HSE06.", "The remaining notes are on the crystal's structure and ground state.", "The magnetic order is undecided, since the lowest states are too close to rank with confidence.", "The gap depends on the order: in r²SCAN+U and on the same k-points, another state, with opposed spins and no net moment, has a gap that is 0.10 eV wider."]}, "run_times": {"this_property": ["HSE06 single point with band energies (12 atoms, 32 k-points, bands at 1 k-point, spin-polarised): 33 s on 16 vCPUs (Intel Xeon).", "PBEsol+U single point (12 atoms, 25 k-points, spin-polarised): 15 s on 4 vCPUs (Intel Xeon).", "HSE06 single point (12 atoms, 32 k-points, spin-polarised): 25 s on 16 vCPUs (Intel Xeon).", "Together these used 16 vCPU-minutes."]}}